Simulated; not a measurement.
{"formula": "ScRu", "space_group": "Pm-3m", "property": "Bader charges", "method": {"name": "r²SCAN, with Bader's analysis of the density", "program": "our DFT code", "known_error": "In our tests on over 100 crystals, our DFT code's and VASP's mean charges of an element differed by 0.01 e in the median, and by about 0.3 e at most, in perchlorates, where our DFT code's match a calculation with all the electrons."}, "notes": ["A Bader charge is not an oxidation state: in a salt it's usually smaller, and in an alloy it also counts how the atoms share the space.", "Our own script averages the atoms' charges, and gives any maximum of the density on a bond between two like atoms of a non-metal or metalloid to those atoms.", "Electrons between the atoms, as in an electride, count as an atom's unless the density has a maximum there."], "values": {"mean_charges_e": {"Sc": 1.48, "Ru": -1.48}, "mean_basin_volumes_Å3": {"Sc": 10.0, "Ru": 22.6}}, "structure": {"cell": {"a": 3.193}, "sites": [["Sc", "1a", 0, 0, 0], ["Ru", "1b", 0.5, 0.5, 0.5]], "relaxed_in": "r²SCAN", "starting_structure": "a measured one from the Crystallography Open Database"}, "ground_state": {"method": "r²SCAN", "program": "our DFT code", "energy_above_hull_meV_per_atom": 0, "magnetic_order": "none"}, "run_times": {"this_property": ["Our DFT code, r²SCAN single point with Bader charges (2 atoms, 6,912 k-points): 4 s on 4 vCPUs (Intel Xeon)."]}}